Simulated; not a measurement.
{"formula": "RhZn2", "space_group": "Fddd", "property": "plasma frequency and Fermi velocity", "method": {"name": "r²SCAN", "program": "The DFT code and BoltzTraP2 26.3.1", "known_error": "In our tests on 28 metals, its plasma frequencies missed the measured ones by 13% in the median and were mostly too high, most of all in the magnets Fe and FeSn, at 1.7 and 2.6 times the measured."}, "notes": ["BoltzTraP2 interpolated the bands from 1057 irreducible k-points. The sums over the Fermi surface are at 300 K, without spin–orbit coupling. The plasma frequency is Drude's, unscreened. All electrons are taken to have one mean free path λ, which isn't calculated. Correlations that make electrons heavier are left out."], "caution": "The crystal's structure or ground state is in some doubt; see the notes after the results.", "values": {"plasma_frequency_eV": 5.08, "rms_fermi_velocity_1e5_m_per_s": 5.86, "resistivity_times_mean_free_path_1e-16_ohm_m2": 11.7, "lowest_plasma_frequency_eV": 3.9, "highest_plasma_frequency_eV": 5.93, "resistivity_times_mean_free_path_along_best_axis_1e-16_ohm_m2": 8.85, "resistivity_times_mean_free_path_along_worst_axis_1e-16_ohm_m2": 17.7}, "structure": {"origin_choice": 2, "cell": {"a": 4.584, "b": 7.859, "c": 9.035}, "sites": [["Rh", "8a", 0.125, 0.125, 0.125], ["Zn", "16f", 0.125, 0.4557, 0.125]], "relaxed_in": "r²SCAN", "starting_structure": "a calculated one from the Alexandria database"}, "ground_state": {"method": "r²SCAN", "program": "dft", "energy_above_hull_meV_per_atom": 53, "magnetic_order": "none"}, "notes_on_the_results": {"notes": ["The plasma frequency is 5.93 eV along a, 5.19 along b and 3.90 along c, with a root mean square of 5.08. On their own k-mesh, these sums have 0.39 states per eV and atom at the Fermi level.", "The resistivity times λ is 8.85 × 10⁻¹⁶ Ω m² along a, 11.4 along b and 17.7 along c, with a harmonic mean of 11.7.", "The remaining notes are on the crystal's structure and ground state.", "The crystal lies 53 meV per atom above another structure of this formula, one from Alexandria in space group Cmcm."]}, "run_times": {"this_property": ["r²SCAN single point with band energies, 3 runs (6 atoms, 576 k-points): from 15 s (bands at 160 k-points) to 24 s (bands at 320 k-points) on 4 vCPUs (Intel Xeon), summing to 58 s.", "r²SCAN single point with band energies, 2 runs (6 atoms, 576 k-points): 12 s (bands at 1,057 k-points) and 15 s (bands at 450 k-points) on 16 vCPUs (Intel Xeon).", "BoltzTraP2, band interpolation and Boltzmann transport, 3 runs (6 atoms, 3 bands): from 6 s (160 irreducible k-points) to 10 s (1,057 irreducible k-points) on 4 vCPUs (Intel Xeon), summing to 23 s.", "Together these used 13 vCPU-minutes."]}}